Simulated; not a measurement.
{"formula": "RuAsTe", "space_group": "P2_1", "property": "Bader charges", "method": {"name": "r²SCAN, with Bader's analysis of the density", "program": "our DFT code", "known_error": "In our tests on over 100 crystals, our DFT code's and VASP's mean charges of an element differed by 0.01 e in the median, and by about 0.3 e at most, in perchlorates, where our DFT code's match a calculation with all the electrons."}, "notes": ["Sites are numbered by element in the order of the structure's list, and are given only where an element's atoms differ by 0.05 e or more.", "A Bader charge is not an oxidation state: in a salt it's usually smaller, and in an alloy it also counts how the atoms share the space.", "Our own script averages the atoms' charges, and gives any maximum of the density on a bond between two like atoms of a non-metal or metalloid to those atoms.", "The values leave out spin–orbit coupling."], "caution": "The crystal's structure or ground state is in some doubt; see the notes after the results.", "values": {"mean_charges_e": {"Ru": -0.02, "As": -0.07, "Te": 0.09}, "charges_of_unlike_sites_e": {"As1": -0.04, "As2": -0.11, "Te1": 0.12, "Te2": 0.05}, "mean_basin_volumes_Å3": {"Ru": 16.6, "As": 19.4, "Te": 23.8}}, "structure": {"cell": {"a": 6.37, "b": 6.333, "c": 6.458, "beta": 113.32}, "sites": [["Ru", "2a", 0.2182, 0, 0.4665], ["Ru", "2a", 0.2312, 0.4988, 0.9495], ["As", "2a", 0.1501, 0.3526, 0.5772], ["As", "2a", 0.3534, 0.8596, 0.8699], ["Te", "2a", 0.1607, 0.1251, 0.0689], ["Te", "2a", 0.3476, 0.621, 0.3788]], "relaxed_in": "r²SCAN", "starting_structure": "a calculated one from the Alexandria database"}, "ground_state": {"method": "r²SCAN", "program": "our DFT code", "energy_above_hull_meV_per_atom": 82, "magnetic_order": "none"}, "notes_on_the_results": {"notes": ["The remaining notes are on the crystal's structure and ground state.", "The crystal lies 82 meV per atom above another structure of this formula, one from the Materials Project in space group P2_1/c.", "Without spin–orbit coupling, a narrow gap in r²SCAN of a compound of Sb, Te, Hg or Tl can be too wide as well as too narrow."]}, "run_times": {"this_property": ["Our DFT code, r²SCAN single point with Bader charges (12 atoms, 180 k-points): 2.1 min on 4 vCPUs (Intel Xeon)."]}}